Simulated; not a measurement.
{"formula": "La3RuBi", "space_group": "P6_3/mmc", "property": "electric field gradients and quadrupole couplings", "method": {"name": "r²SCAN+rVV10", "program": "dft", "known_error": "In our tests on 74 crystals, 83 quadrupole couplings of various elements lay typically 10% from the measured ones, and within 25% four times in five, though small ones can be far off."}, "notes": ["The gradients are for atoms at rest. Vzz is the tensor's principal value of largest size. A coupling is the size of eQVzz/h, for the isotope's tabulated quadrupole moment Q (Stone, IAEA, INDC(NDS)-0833, 2021, and for Bi arXiv:2503.19488). The gradients are calculated with harder PAW data than usual, which can change the gradients at elements other than Bi by about a tenth.", "Spin–orbit coupling is left out, which can move the gradients at and beside Bi. In our tests it moved some heavy elements' by next to nothing, and Bi's in Bi₂Se₃ by over half."], "caution": "Some of these results are doubtful; see the notes after them.", "values": {"sites": {"La": {"Vzz_1e21_V_per_m2": 6.88, "asymmetry": 0.76, "isotope": "139La", "quadrupole_coupling_size_MHz": 34.3, "highest_NQR_line_MHz": 6.89}, "Ru": {"Vzz_1e21_V_per_m2": -13.2, "asymmetry": 0.0, "isotope": "101Ru", "quadrupole_coupling_size_MHz": 147, "highest_NQR_line_MHz": 44.1}, "Bi": {"Vzz_1e21_V_per_m2": -8.01, "asymmetry": 0.0, "Vzz_axis": "along c", "isotope": "209Bi", "quadrupole_coupling_size_MHz": 81.8, "highest_NQR_line_MHz": 13.6}}}, "structure": {"cell": {"a": 7.548, "c": 6.044}, "sites": [["La", "6h", 0.8221, 0.6442, 0.25], ["Ru", "2a", 0, 0, 0], ["Bi", "2c", "1/3", "2/3", 0.25]], "relaxed_in": "r²SCAN+rVV10", "starting_structure": "a calculated one from the Open Quantum Materials Database"}, "ground_state": {"method": "r²SCAN+rVV10", "program": "dft", "energy_above_hull_meV_per_atom": 59, "magnetic_order": "none"}, "notes_on_the_results": {"notes": ["By Löwdin's projections, Bi's p orbital along the axis of Vzz holds 1.23 electrons, and the two across it 1.24 each on average. These counts move charge from anions to cations, so they compare only between sites with like neighbours, and to about 0.03 electron. In our tests an imbalance of under 0.2 electron followed the gradient poorly.", "At La and Ru, a coarser mesh of k-points may change the gradient by up to a quarter, or by 0.04 × 10²¹ V/m² where it is small.", "The remaining notes are on the crystal's structure and ground state.", "The crystal lies 59 meV per atom above another structure of this formula, one built by analogy with a form of La₃RuSb, in space group Pnma."]}, "run_times": {"this_property": ["r²SCAN+rVV10 single point with electric field gradients, 2 runs (10 atoms, 800 eV cutoff): 41 s (891 k-points) and 63 s (1,694 k-points) on 16 vCPUs (AMD EPYC).", "r²SCAN+rVV10 single point (10 atoms, 392 k-points): 26 s on 4 vCPUs (AMD EPYC).", "Together these used 29 vCPU-minutes."]}}